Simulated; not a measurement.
{"formula": "CeRu4Sb12", "space_group": "Im-3", "property": "a calculation that gave no result", "of": "relaxed structure and ground state", "method": {"name": "MS2", "program": "VASP 6.6.1", "in_general": "The crystal is relaxed with density functional theory in VASP, a plane-wave PAW code, using MS2, a meta-GGA functional, with spin. DFT starts from a learned potential's guess (PET-MAD or PET-OMat) where that lies near the starting structure, and from the starting structure too where the guess goes far. A few collinear magnetic orders are tried wherever a moment survives, and the relaxation keeps the starting symmetry unless such an order lowers it. All this is at 0 K, for perfectly ordered crystals, without zero-point energy, spin–orbit coupling, a Hubbard U or long-range dispersion forces. VASP gives the energies, forces and stresses, and our own optimiser moves the atoms and the cell, with the stress corrected for the finite cutoff. In our tests, runs on one structure settled in states up to 0.17 eV per atom apart, and volumes were up to 8% too small."}, "notes": ["Its times may leave out other runs that it had begun."], "structure": {"relaxed_in": null, "starting_structure": "a calculated one from the Materials Project", "before_relaxation": {"space_group": "Im-3", "cell": {"a": 9.377}, "sites": [["Ce", "2a", 0, 0, 0], ["Ru", "8c", 0.25, 0.25, 0.25], ["Sb", "24g", 0, 0.158, 0.3383]]}}, "notes_on_the_results": {"notes": ["The electrons did not reach self-consistency."]}, "run_times": {"this_calculation": ["VASP, MS2 single point, 5 runs (17 atoms): from 25 min (3×3×3 k-mesh, spin-polarised, light settings) to 4.7 h (4×4×4 k-mesh) on 4 vCPUs (AMD EPYC), summing to 12 h.", "VASP, MS2 single point, 4 runs (spin-polarised): from 2.1 h (17 atoms, 5×5×5 k-mesh) to 4.0 h (34 atoms, 32 k-points, light settings) on 16 vCPUs (AMD EPYC), summing to 11 h.", "The learned potential PET-OMat, finite-difference Hessian to precondition DFT's relaxation, 3 runs (17 atoms): 8 to 13 s each on 4 vCPUs, summing to 30 s.", "VASP, MS2 relaxation, 3 runs (17 atoms): from 87 min (4×4×4 k-mesh, spin-polarised, 3 steps) to 2.3 h (5×5×5 k-mesh, spin-polarised, 3 steps) on 16 vCPUs (AMD EPYC), summing to 5.6 h.", "VASP, MS2 single point with band energies, with its SCF unconverged, 2 runs (17 atoms, 5×5×5 k-mesh, spin-polarised): 2.9 to 3.8 h each on 16 vCPUs.", "VASP, check of an input that wasn't run, unfinished: 1 s on 16 vCPUs (AMD EPYC).", "Together these used 425 vCPU-hours."]}}